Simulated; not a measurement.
{"formula": "CsK3As2O5", "space_group": "Cm", "property": "electric field gradients and quadrupole couplings", "method": {"name": "r²SCAN", "program": "dft", "known_error": "In our tests on 74 crystals, 83 quadrupole couplings of various elements lay typically 10% from the measured ones, and within 25% four times in five, though small ones can be far off."}, "notes": ["The gradients are for atoms at rest. Vzz is the tensor's principal value of largest size. A coupling is the size of eQVzz/h, for the isotope's tabulated quadrupole moment Q (Stone, IAEA, INDC(NDS)-0833, 2021). A site's number counts its element's sites in the structure's order.", "The remaining notes are on the crystal's structure and ground state.", "The gap in r²SCAN is typically 20 to 30% too narrow, by our tests."], "structure": {"cell": {"a": 9.44, "b": 6.485, "c": 7.53, "beta": 99.82}, "sites": [["Cs", "2a", 0, 0, 0], ["K", "2a", 0.0001, 0, 0.5056], ["K", "2a", 0.3313, 0, 0.36], ["K", "2a", 0.6617, 0, 0.6523], ["As", "2a", 0.3678, 0, 0.8307], ["As", "2a", 0.6552, 0, 0.2053], ["O", "2a", 0.5564, 0, 0.9684], ["O", "4b", 0.0849, 0.2923, 0.3059], ["O", "4b", 0.3856, 0.2071, 0.691]], "relaxed_in": "r²SCAN", "starting_structure": "a calculated one from the Open Quantum Materials Database"}, "values": {"sites": {"Cs": {"Vzz_1e21_V_per_m2": 15.3, "asymmetry": 0.22, "isotope": "133Cs", "quadrupole_coupling_size_MHz": 1.27, "highest_NQR_line_MHz": 0.271}, "K1": {"Vzz_1e21_V_per_m2": 5.1, "asymmetry": 0.21, "isotope": "39K", "quadrupole_coupling_size_MHz": 7.43, "highest_NQR_line_MHz": 3.74}, "K2": {"Vzz_1e21_V_per_m2": -1.16, "asymmetry": 0.26, "isotope": "39K", "quadrupole_coupling_size_MHz": 1.69, "highest_NQR_line_MHz": 0.853}, "K3": {"Vzz_1e21_V_per_m2": -1.01, "asymmetry": 0.4, "isotope": "39K", "quadrupole_coupling_size_MHz": 1.48, "highest_NQR_line_MHz": 0.758}, "As1": {"Vzz_1e21_V_per_m2": -26.0, "asymmetry": 0.7, "Vzz_axis": "at 55° to its shortest bond (to O)", "isotope": "75As", "quadrupole_coupling_size_MHz": 196, "highest_NQR_line_MHz": 106}, "As2": {"Vzz_1e21_V_per_m2": -25.6, "asymmetry": 0.71, "Vzz_axis": "at 57° to its shortest bond (to O)", "isotope": "75As", "quadrupole_coupling_size_MHz": 193, "highest_NQR_line_MHz": 104}, "O1": {"Vzz_1e21_V_per_m2": 12.6, "asymmetry": 0.3, "isotope": "17O", "quadrupole_coupling_size_MHz": 7.78, "highest_NQR_line_MHz": 2.29}, "O2": {"Vzz_1e21_V_per_m2": 9.26, "asymmetry": 0.2, "isotope": "17O", "quadrupole_coupling_size_MHz": 5.73, "highest_NQR_line_MHz": 1.71}, "O3": {"Vzz_1e21_V_per_m2": 9.6, "asymmetry": 0.29, "isotope": "17O", "quadrupole_coupling_size_MHz": 5.94, "highest_NQR_line_MHz": 1.75}}}, "ground_state": {"method": "r²SCAN", "program": "dft", "energy_above_hull_meV_per_atom": 43, "magnetic_order": "none"}, "notes_on_the_results": {"notes": ["By Löwdin's projections, As1's p orbital along the axis of Vzz holds 1.04 electrons, and the two across it 0.65 each on average; As2's p orbital along the axis of Vzz holds 1.05 electrons, and the two across it 0.65 each on average. These counts move charge from anions to cations, so they compare only between sites with like neighbours, and to about 0.03 electron. In our tests such counts followed large changes of a gradient, but not always those of about 10%."]}, "run_times": {"this_property": ["r²SCAN single point with electric field gradients (11 atoms, 192 k-points): 44 s on 4 vCPUs (Intel Xeon).", "r²SCAN single point (11 atoms, 192 k-points): 52 s on 4 vCPUs (Intel Xeon).", "Together these used 6.4 vCPU-minutes."]}}